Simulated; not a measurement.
{"material": "amorphous La₃₂Lu₃₀Al₂₀Hf₁₈ oxide", "nominal_atomic_percent": {"Al": 7.72, "Hf": 6.95, "La": 12.36, "Lu": 11.58, "O": 61.39}, "how_its_cells_were_made": "The learned potential PET-MAD-S 1.6 cooled 6 melts of about 101 atoms (starting temperature 4100 to 4400 K) at 91 to 280 K/ps, with its pressure corrected to DFT's, to 45% of their starting temperature, and then to 300 K in a few ps. VASP, in r²SCAN+rVV10 without spin, then relaxed each glass's atoms and volume at 0 K. Springs kept the hot anions from pairing. So fast a quench leaves more disorder than a real glass has, and the composition may really crystallise or unmix.", "cell": "Number 5 of 6. One cell's values scatter about the glass's.", "atoms_in_the_cell": {"Al": 8, "Hf": 7, "La": 12, "Lu": 12, "O": 62}, "structure": {"method": "A learned potential's quench, last relaxed in r²SCAN+rVV10 by our DFT code.", "cubic_cell_side_angstrom": 11.223, "positions_angstrom": {"Al": [[4.36, 5.92, 0.58], [0.03, 9.77, 9.0], [10.85, 7.63, 2.5], [1.84, 4.28, 1.64], [4.36, 4.53, 3.14], [10.35, 2.05, 5.66], [10.09, 9.27, 0.4], [8.48, 7.37, 4.24]], "Hf": [[2.1, 0.87, 7.59], [8.52, 10.71, 9.49], [2.48, 9.52, 10.6], [5.27, 0.48, 11.21], [8.21, 3.03, 8.72], [9.69, 4.01, 2.51], [8.92, 6.65, 11.06]], "La": [[8.02, 11.07, 6.03], [3.2, 3.46, 9.72], [11.16, 4.07, 7.93], [5.54, 9.27, 8.2], [9.09, 7.34, 7.52], [0.11, 1.4, 10.79], [0.16, 9.54, 5.18], [2.1, 7.12, 7.56], [9.58, 0.34, 2.53], [5.49, 7.21, 5.47], [7.65, 3.94, 5.57], [1.97, 1.99, 4.29]], "Lu": [[0.4, 5.49, 4.63], [3.04, 7.53, 2.67], [5.46, 1.68, 7.66], [6.91, 3.71, 0.93], [3.91, 10.36, 5.51], [6.02, 1.73, 3.58], [0.93, 6.11, 10.66], [3.93, 4.19, 6.11], [6.12, 9.67, 3.36], [6.23, 8.53, 0.26], [3.07, 10.76, 2.24], [6.06, 5.53, 8.72]], "O": [[4.38, 8.96, 10.15], [1.24, 0.56, 2.76], [9.06, 2.38, 6.76], [1.72, 7.82, 9.75], [7.47, 0.07, 3.54], [0.66, 2.07, 6.46], [0.07, 8.89, 7.4], [5.34, 10.25, 1.48], [6.02, 3.74, 7.38], [2.62, 5.83, 1.12], [9.76, 6.5, 3.36], [3.42, 2.49, 7.25], [1.41, 2.12, 9.03], [4.13, 0.0, 7.47], [11.14, 6.13, 6.58], [4.22, 5.84, 7.26], [10.3, 0.08, 8.77], [4.11, 0.72, 3.86], [0.41, 4.73, 2.52], [8.41, 8.41, 0.74], [1.97, 4.36, 5.37], [1.69, 5.15, 8.86], [6.01, 9.72, 5.57], [3.0, 3.5, 2.67], [8.71, 5.04, 1.04], [7.93, 9.63, 7.89], [5.2, 4.71, 1.6], [7.82, 3.26, 3.04], [9.88, 2.87, 9.65], [10.43, 9.35, 2.34], [5.25, 3.68, 4.39], [3.96, 6.0, 3.98], [0.41, 10.01, 10.87], [10.27, 3.52, 4.56], [9.71, 8.86, 9.76], [7.01, 3.85, 10.07], [3.23, 0.18, 0.18], [10.82, 7.32, 0.76], [4.85, 1.77, 9.75], [4.81, 7.39, 1.33], [3.7, 8.49, 6.57], [8.52, 4.8, 7.79], [10.14, 0.47, 4.91], [3.92, 9.16, 3.69], [10.23, 6.03, 9.66], [1.0, 7.5, 3.68], [9.29, 10.99, 0.22], [10.15, 2.4, 1.56], [7.83, 6.21, 5.4], [7.48, 1.09, 8.52], [7.1, 6.85, 10.25], [1.77, 10.5, 8.82], [4.47, 5.43, 10.17], [1.42, 3.66, 0.09], [1.9, 11.1, 5.76], [7.01, 7.86, 3.44], [2.34, 9.0, 1.31], [6.59, 10.43, 10.29], [9.22, 8.66, 5.25], [6.02, 1.79, 1.29], [6.54, 7.27, 7.56], [6.46, 1.52, 5.7]]}}, "density": {"method": "The volume that VASP's r²SCAN+rVV10 gave after the learned potential's quench.", "known_error": "It was 4% from the measured density (root mean square) in 45 oxide glasses and dense films.", "g_per_cm3": 7.31}, "thermal_conductivity": {"method": "Calculated by the harmonic theory of Allen and Feldman, in r²SCAN+rVV10 without spin, by our plane-wave PAW DFT code. That relaxed the cell's atoms again at its volume, to 0.003 eV/Å, and found its force constants by perturbation theory, at 500 eV and Γ. They were interpolated to 4×4×4 wavevectors, with the long-ranged forces of the Born charges. A mode's diffusivity sums its couplings to the others by the heat flux, and we gave that sum's delta function a Gaussian's standard deviation of 1 meV, which is four spacings of the lower half of the modes. The modes have Bose–Einstein statistics, and the structure is frozen at every temperature. Anharmonicity, the long free paths of sound waves, any electrons' heat and a film's interfaces are left out.", "known_error": "It usually reads low, and it failed its check on films. For about 55 bulk oxide glasses at room temperature, it gave a median 0.8 of the measured value, and 0.65 to 1.1 for eight in ten. About a quarter of those were measured as diffusivities, which we multiplied by our own heat capacities. For 19 oxide and nitride films the median was 0.8 too, but that range was 0.5 to 1.6, and it predicted the changes between one laboratory's films no better than assuming none. In–Zn and In–Ga–Zn oxides read 0.45 to 0.75, and no oxide of Hf or Zr could be checked. Other temperatures are nearly unchecked, and the cold values can be much lower still, as Si₃N₄'s was at 100 K.", "at_300_k_w_per_m_k": 0.746, "along_x_y_and_z_at_300_k_w_per_m_k": [0.751, 0.709, 0.777], "by_temperature_w_per_m_k": {"100 K": 0.396, "150 K": 0.533, "200 K": 0.63, "250 K": 0.698, "300 K": 0.746, "400 K": 0.803, "500 K": 0.834, "600 K": 0.853}}, "dielectric_response": {"method": "Perturbation theory in r²SCAN+rVV10 by our DFT code, on a shifted 2×2×2 mesh, with the ions' part from the harmonic modes at Γ. One soft mode can dominate that part in a cell.", "known_error": "These weren't themselves checked against measurements. In 356 oxide cells both constants were a median 2% above those of a method in VASP, whose static constant erred by about 25% against measured oxides. That one was 1.6 to 1.8 times too high for five of nine films with much La or Zr, and only 0.4 to 0.6 of the four highest measured constants, those of Nb₂O₅, SrTa₂O₆, LaLuO₃ and a bismuth borate.", "electronic_dielectric_constant": 3.93, "static_dielectric_constant": 19.2, "mean_born_charges_e": {"Al": 2.79, "Hf": 4.75, "La": 4.1, "Lu": 3.61, "O": -2.39}}, "notes_on_the_results": {"remarks": ["1 of the 6 melts showed Bragg peaks at first, and ended amorphous only when cooled again, faster."]}, "run_times": ["r²SCAN+rVV10 relaxation, perturbation theory with a field and Allen–Feldman sums in our DFT code (101 atoms): 1,732 s on 16 vCPUs (AMD EPYC)."]}